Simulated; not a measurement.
{"formula": "Ca3SbP", "space_group": "Pmmn", "property": "spin–orbit splittings at the band edges", "method": {"name": "r²SCAN with spin–orbit coupling", "program": "dft", "known_error": "In our tests on 11 semiconductors with no atom heavier than tellurium, r²SCAN's split-off energies were typically 5% under the measured ones (in Carrier and Wei, arXiv:cond-mat/0403409), while its gaps are usually too narrow, and its spin splittings have had only one test against measurement (Sakano et al., arXiv:1205.3005)."}, "notes": ["The bands, and so the gap, were made self-consistent with spin–orbit coupling, with no atom moved.", "The crystal has an inversion, which with time reversal keeps every level twofold, so no band's spins are split.", "The remaining notes are on the crystal's structure and ground state.", "Without spin–orbit coupling, a narrow gap in r²SCAN+rVV10 of a compound of Sb, Te, Hg or Tl can be too wide as well as too narrow."], "structure": {"origin_choice": 2, "cell": {"a": 4.484, "b": 7.081, "c": 8.998}, "sites": [["Ca", "2a", 0.25, 0.25, 0.0741], ["Ca", "4e", 0.25, 0.0103, 0.6591], ["Sb", "2b", 0.25, 0.75, 0.1515], ["P", "2a", 0.25, 0.25, 0.3947]], "relaxed_in": "r²SCAN+rVV10", "starting_structure": "a calculated one from the Alexandria database"}, "values": {"r²SCAN_gap_without_the_coupling_eV": 1.06, "r²SCAN_gap_with_the_coupling_eV": 1.0, "valence_top_at": "Γ", "conduction_bottom_at": "Γ", "valence_spin_splitting_meV": 0, "valence_spin_splitting_coefficient_α_eV_Å": 0, "conduction_spin_splitting_meV": 0, "conduction_spin_splitting_coefficient_α_eV_Å": 0}, "ground_state": {"method": "r²SCAN+rVV10", "program": "dft", "energy_above_hull_meV_per_atom": 0, "magnetic_order": "none"}, "notes_on_the_results": {"notes": ["Without the coupling, neither edge is a threefold level that lies clear of the other bands, so no split-off energy is given."]}, "run_times": {"this_property": ["r²SCAN single point, 2 runs (10 atoms): 8 s (36 k-points) and 20 s (144 k-points) on 4 vCPUs (AMD EPYC).", "r²SCAN single point with band energies, 2 runs (10 atoms, 36 k-points): 7 s (bands at 4 k-points) and 20 s (bands at 69 k-points) on 4 vCPUs (AMD EPYC).", "r²SCAN+SOC single point with band energies (10 atoms, 36 k-points, with a search for the band edges over many further k-points): 11 s on 16 vCPUs (AMD EPYC).", "Together these used 6.6 vCPU-minutes."]}}